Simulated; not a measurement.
{"formula": "MnIr4", "space_group": "I4/m", "property": "magnetocrystalline anisotropy and orbital moments", "method": {"name": "r²SCAN with spin–orbit coupling, in the projected form, by second variation, summed by tetrahedra", "program": "dft", "known_error": "On 20 ferromagnetic metals in our tests, given their measured structures and orders, it had the measured easy direction for 16 and the anisotropy constant within a factor of two for 10, but another order can reverse its sign. r²SCAN has no unique form for spins that can tilt. On 60 random magnets with small cells, in the DFT code but with smearing, older PAW data and coarser k-meshes, the spin–orbit part in its multicollinear form, which we trust less, differed from the projected form's by a median of 21%, and had the other sign for 6. In the projected form, second variation came within 10% of self-consistent runs for 56 of the 58 of those that had both."}, "notes": ["With so heavy an element, second variation can be a third off a self-consistent result.", "The anisotropy is for 0 K, and includes the dipolar energy. We haven't tested the orbital moments against measurements.", "The remaining notes are on the crystal's structure and ground state.", "A non-collinear magnetic order, of which none was calculated, may be lower.", "r²SCAN can give a metal moments that are too large, or that the real one lacks, and can choose the wrong order."], "structure": {"cell": {"a": 6.044, "c": 3.837}, "sites": [["Mn", "2a", 0, 0, 0], ["Ir", "8h", 0.1986, 0.3976, 0]], "relaxed_in": "r²SCAN", "starting_structure": "a calculated one, made by putting other elements into a structure from the Materials Project or the Crystallography Open Database and relaxing it with the learned potential PET-OMat"}, "values": {"anisotropy_constant_MJ_per_m3": -1.75, "anisotropy_energy_meV_per_magnetic_atom": -0.76, "easy_plane_at_right_angles_to": "c", "direction_is_clear_of_the_k_point_error": true, "orbital_moments_μB": {"spins along c": {"Mn": 0.09}, "spins along a": {"Mn": 0.084}}}, "ground_state": {"method": "r²SCAN", "program": "dft", "energy_above_hull_meV_per_atom": 17, "magnetic_order": "antiferromagnetic"}, "notes_on_the_results": {"notes": ["In the calculated order, spins are parallel out to 3.84 Å, and opposed in all of the Mn–Mn pairs at 4.68 Å and in none at 6.04 Å. The real crystal's pattern can be another.", "Spin–orbit coupling is added to the collinear state by second variation. In r²SCAN the spin moments within atomic spheres are Mn ±3.54 μB.", "The spins lie in the plane at right angles to c. Along c they cost 0.76 meV per magnetic atom more, so K = −1.75 MJ/m³, to within about 0.21 from the k-points and how they are summed.", "In meV per magnetic atom, the energy along a less that along c is made of −0.84 from spin–orbit coupling in second variation with smearing, +0.04 from removing the smearing and +0.04 from the dipolar fields between the atoms (without a sample's shape). Half the change in each element's spin–orbit energy is Mn +0.09, Ir −1.06. That splits what two elements cause together equally between them, and would add up to the first part if second order were exact.", "Orbital moments are means over a site's atoms, projected on orthogonalised (Löwdin) atomic orbitals, in second variation, and positive where parallel to the atom's spin.", "The dipolar part is summed over the spin density of the run without spin–orbit coupling. It leaves out each atom's field on itself, taking an atom to be all the points that lie nearest to it.", "In its projected form, r²SCAN sees the spin density only along the direction that is being tested, so a tilt of the spins away from that direction has no exchange field.", "The finest k-mesh has 8,748 points. The directions' energies are summed on it by tetrahedra, which have no smearing but converge more slowly with the k-mesh. The density, the spin and orbital moments and the elements' shares have a Gaussian smearing of 0.1 eV. The PAW data and the cutoff, of 627 eV, are the defaults of the DFT code."]}, "run_times": {"this_property": ["r²SCAN single point (10 atoms, 324 k-points, spin-polarised): 38 s on 4 vCPUs (Intel Xeon).", "NumPy and SciPy, dipolar sum over the spin density: 7 s on 4 vCPUs (Intel Xeon).", "r²SCAN single point with force-theorem magnetic anisotropy, continued from the converged state, 2 runs (10 atoms, 324 k-points, spin-polarised): 15 min (2,592-point k-mesh for the non-self-consistent bands) and 36 min (8,748-point k-mesh for the non-self-consistent bands) on 4 vCPUs (Intel Xeon).", "Together these used 3.4 vCPU-hours."]}}